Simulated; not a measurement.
{"reaction": "NH2Cl → NH2 + Cl", "what": "Loss of Cl from chloroamine as a radical, in the gas", "about": "Each species is calculated as one uncharged molecule in vacuum, in its lowest form found, whatever its form in a real solid, liquid or vapour. Molecules are chosen to fill series, and some have never been made.", "series": ["Loss of Cl from MH2Cl as a radical, in the gas", "Loss of X from NH2X as a radical, in the gas", "Loss of Cl from NClZ2 as a radical, in the gas", "Loss of Cl from NClₙH₃₋ₙ as a radical, in the gas"], "method": {"program": "The DFT code, in Gaussian basis sets, with all electrons and scalar relativity (X2C).", "structures": "Shapes, conformers and spins were searched with the learned potential OrbMol-v2. The lowest few of each spin were then relaxed in PBE0-D3(BJ), which also gave the harmonic vibrations. That used x2c-TZVPPall on C and H, and the energies' basis on other atoms.", "energies": "Single points on those structures, each with a search for lower electronic states, in x2c-TZVPPall (quadruple zeta from K on) with added diffuse functions, and with no counterpoise correction. Open shells are unrestricted, and so is a singlet where that lowers it. Each species has the spin that is lowest in ωB97M-V, which is the main method. ωB97M(2) is a double hybrid.", "CCSD(T)": "On restricted Hartree–Fock orbitals, in x2c-TZVPPall, plus MP2's change on going to x2c-QZVPPall with added diffuse functions. Hf to Hg instead have cc-pwCVTZ-PP and cc-pwCVQZ-PP, with core potentials. The valence is correlated, with any shells just under it, and the rest is frozen. It isn't extrapolated to a complete basis.", "thermal_terms": "An ideal gas at 1 bar, of rigid rotors with PBE0-D3(BJ)'s unscaled harmonic vibrations. The entropy of modes under about 100 cm⁻¹ is damped by Grimme's formula. Only one conformer counts, so entropies and free energies of floppy molecules are rough. All the methods share these terms, and the spin–orbit shift.", "charges_and_bond_orders": "Intrinsic charges and spin populations come from the DFT code's own form of intrinsic atomic orbitals, and bond orders are Wiberg–Mayer indices in similar orbitals.", "spin_orbit_coupling": "Only degenerate radicals' first-order lowering is counted, from their PBE0 orbitals, or for a free atom from the DFT code's built-in PBE atom."}, "check_against_measurements": "This reaction counts as unchecked, as the check had too few cases like it. On 36 measured main-group bond enthalpies (nearly all to H, halogens or alkyls, and none of them to Ga or In), ωB97M-V is off by a mean of 10 kJ/mol (3.1%), and passes the marks that were set beforehand.", "check_of_the_search": "Of 139 random reactions that were searched again, with 2.5 times the effort and other random starts, 0 of 263 species and 2 of 32 saddles came out over 4 kJ/mol lower. The largest fall in a barrier was 41 kJ/mol (13%). The reaction enthalpies moved by a mean of 0.1 kJ/mol (0.04%). That leaves out 1 whose repeat hadn't ended.", "products_less_reactants": {"enthalpy_at_298_K_kJ_per_mol": {"ωB97M-V": 258.9, "PBE0-D3(BJ)": 254.2, "r²SCAN-D4": 243.4, "ωB97M(2)": 255.5, "CCSD(T)": 246.8}, "agreement": "The 5 values agree on its sign. They span 15 kJ/mol, or 6% of ωB97M-V's.", "its_parts_kJ_per_mol": {"ωB97M-V electronic energy": 276.1, "spin–orbit shift": -3.7, "PBE0-D3(BJ) zero-point energy": -19.4, "heating to 298 K": 5.9}, "PBE0-D3(BJ)_entropy_at_298_K_J_per_mol_K": 119, "ωB97M-V_Gibbs_energy_at_1_bar_kJ_per_mol": {"298 K": 223, "500 K": 198, "700 K": 173}, "D3(BJ)_dispersion's_part_of_PBE0's_value_kJ_per_mol": 2.5}, "the_broken_bond_in_PBE0-D3(BJ)": {"ligand": "Cl", "distances_Å": {"N–Cl": 1.734}, "bond_order": 1.01, "relaxed_force_constant_N_per_m": 320, "ligand's_intrinsic_charge_e": 0.02, "ligand's_Bader_charge_e": -0.01, "electronic_energy_to_part_the_unrelaxed_fragments_kJ_per_mol": 272, "their_relaxation_afterwards_kJ_per_mol": {"the rest": -1, "the ligand": 0}}, "ceilings_on_the_rate": {"method": "A rough ceiling, as no path was searched: the equilibrium constant, times the rate at which the two products would rejoin if every collision of hard spheres 5 Å across did so, and at most kT/h. A barrier to rejoining, a change of spin or the need to line up makes the real rate lower, perhaps by powers of ten. It's the forward rate alone, in the high-pressure limit, so a small molecule at a reactor's pressure can be far slower, and a surface far faster. The rates aren't checked against measurements, and an error of 10 kJ/mol changes one 8-fold at 300 °C. The methods share their entropies, whose error can be tenfold too, and isn't in the spread.", "200 °C": {"log10_of_the_rate_per_s": {"ωB97M-V": -12.2, "PBE0-D3(BJ)": -11.7, "r²SCAN-D4": -10.5, "ωB97M(2)": -11.8, "CCSD(T)": -10.9}, "spread_across_methods_in_powers_of_ten": 1.7, "in_ωB97M-V": {"set_by": "the products' parting", "ΔH_kJ_per_mol": 261, "log10_of_the_prefactor_of_exp(−ΔH/RT)_per_s": 16.6}}, "300 °C": {"log10_of_the_rate_per_s": {"ωB97M-V": -7.2, "PBE0-D3(BJ)": -6.8, "r²SCAN-D4": -5.8, "ωB97M(2)": -6.9, "CCSD(T)": -6.1}, "spread_across_methods_in_powers_of_ten": 1.4, "in_ωB97M-V": {"set_by": "the products' parting", "ΔH_kJ_per_mol": 262, "log10_of_the_prefactor_of_exp(−ΔH/RT)_per_s": 16.7}}, "400 °C": {"log10_of_the_rate_per_s": {"ωB97M-V": -3.7, "PBE0-D3(BJ)": -3.3, "r²SCAN-D4": -2.5, "ωB97M(2)": -3.4, "CCSD(T)": -2.8}, "spread_across_methods_in_powers_of_ten": 1.2, "in_ωB97M-V": {"set_by": "the products' parting", "ΔH_kJ_per_mol": 263, "log10_of_the_prefactor_of_exp(−ΔH/RT)_per_s": 16.7}}}, "species": [{"species": "NH2Cl", "name": "chloroamine", "formula": "H2ClN", "spin": "singlet", "starts_relaxed": {"by the learned potential": 16, "by DFT, until clearly higher": 3}, "in_PBE0-D3(BJ)": {"bonds_to_the_centre": [{"ligand": "H", "count": 2, "distances_Å": {"N–H": 1.015}, "bond_order": 0.88, "relaxed_force_constant_N_per_m": 685, "ligand's_intrinsic_charge_e": 0.33}, {"ligand": "Cl", "count": 1, "distances_Å": {"N–Cl": 1.734}, "bond_order": 1.01, "relaxed_force_constant_N_per_m": 320, "ligand's_intrinsic_charge_e": 0.02}], "angles_degrees": {"Cl–N–H": [105], "H–N–H": [106]}, "centre's_charge_e": {"intrinsic": -0.68, "Bader": -0.77}, "dipole_moment_D": 1.95, "highest_filled_level_eV": -7.53, "orbital_gap_eV": 6.61, "zero_point_energy_kJ_per_mol": 69.8, "entropy_at_298_K_J_per_mol_K": 240, "strongest_harmonic_infrared_bands_[cm⁻¹,km/mol]": [[724, 4], [1061, 62], [1602, 20], [3496, 6], [3592, 20]], "atoms_Å": "N 0.000 0.000 0.000; H -0.576 -0.836 -0.003; H -0.643 0.785 -0.039; Cl 0.667 0.063 1.599"}}, {"species": "NH2", "name": "nitrogen dihydride", "formula": "H2N", "spin": "doublet", "⟨S²⟩_in_ωB97M-V": 0.753, "starts_relaxed": {"by the learned potential": 8, "by DFT, until clearly higher": 3}, "in_PBE0-D3(BJ)": {"bonds_to_the_centre": [{"ligand": "H", "count": 2, "distances_Å": {"N–H": 1.026}, "bond_order": 0.9, "relaxed_force_constant_N_per_m": 651, "ligand's_intrinsic_charge_e": 0.31}], "angles_degrees": {"H–N–H": [103]}, "centre's_charge_e": {"intrinsic": -0.61, "Bader": -0.68}, "centre's_intrinsic_spin_population": 1.05, "dipole_moment_D": 1.78, "highest_filled_level_eV": -8.77, "orbital_gap_eV": 5.95, "zero_point_energy_kJ_per_mol": 50.4, "entropy_at_298_K_J_per_mol_K": 195, "strongest_harmonic_infrared_bands_[cm⁻¹,km/mol]": [[1532, 30], [3400, 10]], "atoms_Å": "N 0.000 0.000 0.000; H -0.772 -0.416 -0.532; H -0.395 0.889 0.326"}}, {"species": "Cl", "name": "chlorine atom", "formula": "Cl", "smiles": "[Cl]", "spin": "doublet", "⟨S²⟩_in_ωB97M-V": 0.752}], "run_times": ["search over shapes, conformers and spins, with the learned potential OrbMol-v2, 2 runs (3 to 4 atoms): 11 to 14 s each on 4 vCPUs (AMD EPYC).", "PBE0-D3(BJ) relaxations and vibrations, in the DFT code, 3 runs (1 to 4 atoms): 5 to 33 s each on 4 vCPUs (AMD EPYC, Intel Xeon).", "single points in four functionals, with PBE0's charges and bond orders, in the DFT code, 3 runs (1 to 4 atoms): 7 to 20 s each on 4 vCPUs (AMD EPYC, Intel Xeon).", "CCSD(T) in a triple-zeta basis, and MP2 in a quadruple-zeta one, in the DFT code, 3 runs (1 to 4 atoms): 4 to 8 s each on 4 vCPUs (AMD EPYC).", "PBE0-D3(BJ) single points of the two unrelaxed fragments, in the DFT code (3 atoms): 6 s on 4 vCPUs (AMD EPYC)."]}